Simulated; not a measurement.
{"film": "amorphous InGaZnO₄ (cooled at 270 K/ps)", "defect": "one added H", "series": "Added H atoms in amorphous InGaZnO₄ (cooled at 270 K/ps), from site to site", "method": "Plane-wave PAW DFT in our DFT code, at the one k-point (¼, ¼, ¼) and at the film's own fixed lattice. r²SCAN found the structures, with the middle of a smooth cutoff at 330 eV in the searches and then at 540 eV. HSE06, DD-PBE0 and HISS are single points at those structures, at 510 eV. DD-PBE0 has 1/ε∞ = 0.279 of exact exchange, by the film's calculated ε∞, and HISS is a double range-separated hybrid. An even number of electrons was relaxed without spin, and then tested for a lower magnetic state in r²SCAN, but in the hybrids only at saddles with a narrow gap. \"HSE06, relaxed\" is no single point, but has each structure converged again in HSE06. At each charge DFT relaxed starting structures about the site, and for a full shell that stayed there a learned potential proposed more. The lowest form at the site was taken, which needn't be the lowest in the cell. Where hops were searched, it then settled, step by step, into any lower minimum that it reaches with its electrons kept, either over less than 0.2 eV or, if that minimum is no hop away, by a way no higher than its lowest hop. Values are for the settled form unless they say otherwise. H was searched throughout one sphere, of radius 3.5 Å about an O, so its forms lie at different places. At +1 it's a hydroxyl. At −1 it was searched as H⁻ on metal, and separately as a hydroxyl beside two electrons that metals trap within 4.2 Å of the H, and a level takes the lower of those in each method unless it says otherwise. That second search mostly began by drawing two metals together as the O between them made way. It had no learned potential, hops or settling, so how fast its form arises is unknown, and charge 0 wasn't started from it. A formation energy has the Fermi level at the conduction edge, counts O from ½O₂ and H from ½H₂ at rest, and has Kumagai and Oba's correction for a charge's images. A level (q/q′) is the Fermi level at which those charges tie. Levels are counted from the same method's conduction edge in the perfect cell, with its atoms at rest, so a negative one is in the gap and a positive one in the band. That edge is at Γ, from a 2×2×2 mesh. Electrons that spread over more than a quarter of the atoms are the band's, and give no value. Atoms' shares and charges, lengths and harmonic wavenumbers are r²SCAN's. A free energy adds the ideal gas and three modes for each atom that comes or goes, and no other change in the film's vibrations or edges. To see whether the glass itself had relaxed, each full shell's form was undone, with any missing O put back in the best of up to 25 holes. A form one hop away wasn't, and may include such a gain. It's the end of one of the lowest few hops, and others may end lower. In, Ga and Zn count as bonded to O within 2.65, 2.35 and 2.5 Å, and to H within 2.45, 2.2 and 2.25. A bond to O is broken or made if it passes that by 0.15 Å on both sides. Coordinates are in Å from the O, the vacant site, the H or the middle of two H.", "film's_making": "The film is modelled by 8 cubic, periodic and stoichiometric cells of 168 atoms, with no surface and no hydrogen of their own. A learned potential cooled each from a melt, at 270 K/ps from 1,900 to 700 K, at no pressure. r²SCAN relaxed the cells to zero pressure, though a cube keeps a shear stress of about 1 GPa, and aged them: it put a vacancy (neutral, and +2) or a proton at each O, or a hydride beside each metal atom, relaxed, undid that and relaxed again, and kept any form that was over 0.04 eV lower with no O–O or metal–metal bond. A wider search can still find lower ones. A sputtered or ALD film isn't made so, and its structure may differ.", "known_errors": "At 34 sites r²SCAN's search was repeated with twice the effort and another seed. Of their 60 forms, 49 kept their energy within 0.05 eV. Seven came out lower, by up to 0.4 eV (about 30% of r²SCAN's gap), and four higher, by up to 0.75. Forms in five compositions were relaxed again in cells eight times as large, in r²SCAN at the lower cutoff and with no new search. Some bare vacancies then gave their electrons to the band, and fell by 0.4 to 1.5 eV (30% of r²SCAN's gap or more), so the small cell can hold forms that a film wouldn't. They were all three neutral ones whose filled level lay within 0.3 eV of the conduction edge, three of 13 from there to 0.7, and seven of nine at +1 within 0.6, but none of 13 deeper forms. With electrons kept at the defect, 39 levels moved by 0.05 eV (root mean square; 4% of that gap), and 81 formation energies by 0.06, but 20 others, in which more than five atoms move over 0.5 Å, by 0.18 (15%). At the same structures, 16 r²SCAN levels differed in VASP by 0.04 eV, and 40 formation energies by 0.07 (root mean squares; 3 and 5% of the gap). From each method's conduction edge, 29 levels lay on average 0.57 eV higher in r²SCAN than in the RPA with G₀W₀'s edge, and 0.40 higher in HSE06 (19 and 14% of G₀W₀'s gap). DD-PBE0's and HISS's differed from the RPA's by 2 and 5% of it (root mean squares), though their gaps are 17% wider. Those tests were made before the hydroxyl was searched at −1. With about twice the starts its energy stayed within 0.05 eV at 17 of 24 sites, fell at six, by up to 0.3 eV (about 25% of r²SCAN's gap), and rose at one, by 0.4. A site then also starts from the whole cell's other minima, which lowered about one in eight, by a median of 0.3 eV and up to 1.2. Others may be missed by as much. In cells eight times as large, 20 forms with two electrons trapped beside one H were relaxed again too. Five of the nine whose filled level lay over r²SCAN's conduction edge or within 0.3 eV of it gave them to the band, but none of 11 deeper ones. With their electrons kept, their levels moved by 0.05 eV (root mean square; 3% of r²SCAN's gap). With the hydroxyl, 13 r²SCAN levels differed in VASP by 0.02 eV (2% of the gap), and 11 lay on average 0.57 eV over the RPA's, HSE06's 0.36 over, DD-PBE0's 0.04 under and HISS's 0.06 over (19, 12, 1 and 2% of G₀W₀'s gap). The correction for images puts its whole charge at the H, which by a model of two point charges lowers its level by about 0.02 eV.", "lab_check": "We found no measured thermodynamic level or formation energy of this defect in an amorphous film, so those and their trends with composition are unchecked. r²SCAN and HSE06 make H a shallow donor in crystalline ZnO, In₂O₃ and β-Ga₂O₃, as H or muonium is observed to be, while DD-PBE0 and HISS put its (+1/−1) level 0.3 eV under β-Ga₂O₃'s conduction edge. In dense amorphous InGaZnO₄ each method makes the lowest H⁺ stabler than the lowest H⁻ up to the conduction edge, in all eight cells, and in HSE06 no neutral atom was stable at any of 58 sites, as measured carriers and muons imply. A hydroxyl beside two trapped electrons, which was searched after that check, is stabler than the cell's lowest H⁺ at the edge in one of them in DD-PBE0 and HISS, and in none in r²SCAN or HSE06. With no bar set, H⁻'s filled level there (at the 50 or so sites where it stood out from the valence band) was on average 27% shallower in HSE06 than a measured state that grows with H but may be OH's, and 3 to 6% deeper in HISS and DD-PBE0. Five of hydrogen's harmonic wavenumbers in crystalline ZnO and In₂O₃ were 5.3% from measured ones in r²SCAN (root mean square, with the stretches' anharmonicity taken out), which just misses our bar of 5%. HSE06's gap of amorphous InGaZnO₄ is 21% under measured ones, and DD-PBE0's and HISS's are 8 to 9% over.", "cell": {"atoms": "In24 Ga24 Zn24 O96", "side_Å": 12.91, "film's_density_g/cm³": 5.75}, "site": "cell 6, site 136, an O that was chosen at random, apart from its cell's others", "cell's_gap_eV": {"r²SCAN": 1.33, "HSE06": 2.44, "DD-PBE0": 3.42, "HISS": 3.37, "HSE06, relaxed": 2.51}, "calculated_static_permittivity_in_the_correction": 12.3, "charges": [{"charge": "+1", "starting_structures": "60, of which 11 went to another place or bonding", "hydrogen_is": "a hydroxyl", "hydrogen": [{"nearest_O_Å": 0.989, "next_O_Å": 1.73, "between_those_O_Å": 2.68, "nearest_O's_metals": "Ga at 1.92 Å (4 O), Zn at 2.17 Å (4 O), In at 2.19 Å (6 O)", "Bader_charge_e": 0.61}], "from_the_chosen_site_Å": 1.98, "film's_change": {"furthest_move": "O by 0.69 Å", "move_over_0.5_Å": "1 O", "bonds_broken": "1 In–O", "bonds_made": "1 In–O"}, "atoms_within_3.5_Å_xyz": "H 0.00 0.00 0.00; O 0.38 0.86 0.30; O -1.10 -1.15 -0.67; Ga -1.15 1.85 0.90; Zn 0.36 1.99 -1.56; Ga -0.54 -0.63 -2.44; O 1.23 -1.17 1.98; In -0.13 -2.66 0.61; In 2.25 0.66 1.43; O -1.50 2.28 -0.83; O 0.92 0.48 -2.71; O 3.00 -0.41 -0.24; Ga -2.96 -0.49 -0.94; O 1.30 -2.82 -0.92; O -2.16 0.24 -2.59; O -2.49 1.23 1.97", "H's_wavenumbers_cm⁻¹": [3234, 1042, 1023], "formation_energy_eV": {"r²SCAN": -0.8, "HSE06": -0.71, "DD-PBE0": -0.33, "HISS": -0.49, "HSE06, relaxed": -0.7}, "of_which_the_images'_correction_in_r²SCAN_eV": 0.1, "to_add_for_a_free_energy_eV": {"for its H, against 0.05 bar of H₂": {"250 °C": 0.57}}}, {"charge": "0", "searched_without": "any start from the hydroxyl beside trapped electrons, which with one electron may be a form too, and the lowest", "starting_structures": "2, of which 2 gave electrons to the conduction band", "no_form": "r²SCAN found none here, and the hybrids weren't tried."}, {"charge": "−1", "searched_as": "H⁻ on metal", "starting_structures": "45, of which 4 went to another place or bonding and 7 gave electrons to the conduction band", "hydrogen_is": "H on metal", "hydrogen": [{"nearest_O_Å": 2.276, "its_metals": "Ga at 1.67 Å (4 O), Ga at 1.81 Å (4 O)", "Bader_charge_e": -0.48}], "from_the_chosen_site_Å": 2.52, "film's_change": {"furthest_move": "Ga by 1.13 Å", "move_over_0.5_Å": "1 Ga, 2 O, 1 In and 1 Zn", "bonds_broken": "1 In–O and 1 Ga–O", "bonds_made": "1 Ga–O and 1 Zn–O"}, "atoms_within_3.5_Å_xyz": "H 0.00 0.00 0.00; Ga -0.01 1.60 -0.48; Ga -1.58 -0.51 0.71; O -1.70 1.35 0.69; O -0.31 -2.18 0.83; O 1.68 1.08 -1.32; Ga 1.03 -1.36 1.83; O 2.31 -1.10 0.49; O -0.15 -1.31 -2.35; O -2.44 -0.93 -0.83; O 0.17 -0.07 2.77; In 0.93 -2.47 -0.92; O 0.71 2.95 0.57; O -0.51 2.28 -2.15; Ga -1.94 -0.47 -2.54; In 3.30 0.76 -0.11", "H's_wavenumbers_cm⁻¹": [1586, 1284, 607], "highest_filled_Kohn–Sham_level_with_over_8%_on_H,_where_near_or_over_the_valence_edge_eV": {"r²SCAN": -1.11, "HSE06": -1.97, "DD-PBE0": -2.91, "HISS": -2.76, "HSE06, relaxed": -2.01}, "formation_energy_eV": {"r²SCAN": 1.6, "HSE06": 1.42, "DD-PBE0": 1.02, "HISS": 1.12, "HSE06, relaxed": 1.39}, "of_which_the_images'_correction_in_r²SCAN_eV": 0.11, "a_lower_form_one_hop_away": {"hop": "H moves among the metals", "barrier_in_r²SCAN_eV": 0.71, "formation_energy_eV": {"r²SCAN": 1.18, "HSE06": 1.04, "DD-PBE0": 0.61, "HISS": 0.66, "HSE06, relaxed": 1.0}}, "to_add_for_a_free_energy_eV": {"for its H, against 0.05 bar of H₂": {"100 °C": 0.33}}}, {"charge": "−1", "searched_as": "a hydroxyl beside two trapped electrons", "starting_structures": "93, of which 40 gave electrons to the conduction band and 15 went to another place or bonding", "hydrogen_is": "a hydroxyl", "hydrogen": [{"nearest_O_Å": 0.974, "next_O_Å": 1.82, "between_those_O_Å": 2.69, "nearest_O's_metals": "Ga at 1.86 Å (4 O)", "Bader_charge_e": 0.56}], "trapped_electrons": {"of_the_highest_filled_level": "In with 3 O has 11% (and gains 0.70 e), Ga with 3 O has 8% (and gains 0.49 e), Zn with 4 O has 6% (and gains -0.05 e)", "closest_of_those_metals": "In–Ga at 2.63 Å, against 2.93 in the perfect film"}, "from_the_chosen_site_Å": 2.99, "film's_change": {"furthest_move": "O by 1.71 Å", "move_over_0.5_Å": "4 O, 3 Zn and 1 Ga", "bonds_broken": "2 In–O, 2 Ga–O and 2 Zn–O", "bonds_made": "1 In–O, 1 Ga–O and 3 Zn–O"}, "atoms_within_3.5_Å_xyz": "H 0.00 0.00 0.00; O -0.28 0.53 0.76; O -0.52 -1.12 -1.35; Ga 0.85 -0.19 2.05; Ga -1.65 0.48 -1.46; O 2.27 -0.66 1.02; Ga -1.48 -2.11 0.01; Zn 2.63 0.43 -0.47; Ga 1.03 -2.21 -1.33; O -2.82 -0.51 -0.33; O -0.51 1.81 -2.32; O 0.28 -2.99 0.19; O 2.46 -1.14 -1.82; O -2.43 2.12 -0.64; O 0.25 -1.66 2.94; O 2.35 2.14 -1.21", "H's_wavenumbers_cm⁻¹": [3518, 1154, 562], "trapped_electrons'_Kohn–Sham_level_eV": {"r²SCAN": -1.04, "HSE06": -1.83, "DD-PBE0": -2.74, "HISS": -2.49, "HSE06, relaxed": -1.83}, "formation_energy_eV": {"r²SCAN": 0.75, "HSE06": 0.44, "DD-PBE0": 0.0, "HISS": -0.01, "HSE06, relaxed": 0.39}, "of_which_the_images'_correction_in_r²SCAN_eV": 0.03, "relaxed_at_+1,_in_r²SCAN_at_the_lower_cutoff": {"over_the_form_given_at_+1_eV": 0.67, "film's_furthest_atom_from_its_first_place_Å": 1.76}}], "level_(+1/−1)_from_the_conduction_edge_eV": {"r²SCAN": 0.78, "HSE06": 0.58, "DD-PBE0": 0.17, "HISS": 0.24, "HSE06, relaxed": 0.54}, "that_level_with_each_form_at_−1_eV": {"searched as H⁻ on metal": {"r²SCAN": 1.2, "HSE06": 1.07, "DD-PBE0": 0.67, "HISS": 0.81, "HSE06, relaxed": 1.04}, "searched as a hydroxyl beside two trapped electrons": {"r²SCAN": 0.78, "HSE06": 0.58, "DD-PBE0": 0.17, "HISS": 0.24, "HSE06, relaxed": 0.54}}, "that_level_with_the_lower_forms_one_hop_away_eV": {"r²SCAN": 0.78, "HSE06": 0.58, "DD-PBE0": 0.17, "HISS": 0.24, "HSE06, relaxed": 0.54}, "stable_charge_at_the_conduction_edge,_before_any_hop": {"r²SCAN": "+1", "HSE06": "+1", "DD-PBE0": "+1", "HISS": "+1", "HSE06, relaxed": "+1"}, "those_methods_agree_on_it": true, "repeats": [{"method": "r²SCAN in VASP 6.6.1, with its usual PAW potentials (In_d, Ga_d, Zn, O and H), at 600 eV and at the same k-point and structures. Where a filled level lies within 0.5 eV of the conduction edge, the lower of a singlet and a triplet is taken. A charged cell's PBEsol start warns of BRMIX, as it begins from neutral atoms. The gases, the alignment, the gap and the edge are VASP's own, the last two from a run at Γ alone.", "cell's_gap_eV": 1.3, "formation_energy_by_charge,_with_the_first_form_at_−1_eV": {"+1": -0.75, "−1": 1.56}, "level_(+1/−1)_with_the_first_form_at_−1,_from_the_conduction_edge_eV": 1.16}], "notes": ["In the first form at −1, the film doesn't go back once the defect is undone, but in r²SCAN stays 0.12 eV over where it began.", "In the second form at −1, the film doesn't go back once the defect is undone, but in r²SCAN stays 0.80 eV over where it began."], "note_on_the_runs": "A run of rough relaxations has up to four, with the time of all and the steps of the longest.", "run_times": ["rough r²SCAN relaxations of a search, in our DFT code, 34 runs (168 to 169 atoms): 38 to 536 s each on 8 vCPUs (AMD EPYC).", "relaxations with a learned potential, and not DFT, 2 runs (169 atoms): 7 s each on one shared H100.", "r²SCAN relaxation and single point, in our DFT code, 7 runs (168 to 169 atoms): 172 to 494 s each on 8 vCPUs (AMD EPYC, Intel Xeon).", "single points in HSE06, DD-PBE0, HISS, with the search for lower states, in our DFT code, 3 runs (168 to 169 atoms): 51 to 79 s each on one H200.", "HSE06 relaxation and single point, in our DFT code, 3 runs (168 to 169 atoms): 20 to 21 s each on one H200.", "r²SCAN force constants by finite differences, in our DFT code, 3 runs (169 atoms): 307 to 460 s each on 8 vCPUs (AMD EPYC).", "the molecule H₂ in each method, in our DFT code (2 atoms): 52 s on one H200.", "rough r²SCAN relaxations of a search, in our DFT code, 26 runs (168 to 169 atoms): 162 to 2,049 s each on 4 vCPUs (AMD EPYC, Intel Xeon).", "single points in HSE06, DD-PBE0, HISS, with the search for lower states, in our DFT code (169 atoms): 42 s on one H100.", "HSE06 relaxation and single point, in our DFT code (169 atoms): 27 s on one H100.", "single points in r²SCAN, HSE06, DD-PBE0, HISS, with the search for lower states, in our DFT code (168 atoms): 133 s on one H200.", "single points in HSE06, with the search for lower states, in our DFT code (168 atoms): 43 s on one H200."]}